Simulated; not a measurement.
{"property": "adsorption energy", "adsorbate": "O", "adsorbate_name": "oxygen atom", "adsorbate_formula": "O", "surface": "bare TaC(100)", "series": ["Adsorption of single atoms on bare TaC(100), changing the element", "Adsorption of OHx on bare TaC(100), changing the number of H", "Adsorption of O on the bare (100) faces of cubic nitrides and carbides, changing the compound"], "definition": "The energy of the slab with one adsorbate, less those of the relaxed clean slab and the free adsorbate, so that a negative one means binding. It has no zero-point, thermal or spin–orbit term.", "method": "Plane-wave PAW DFT, with a dipole correction and Gaussian smearing of 0.2 eV, extrapolated to none. r²SCAN+rVV10 relaxed the slabs at a cutoff of 570 eV with a shifted 3×3 mesh, and their energies are single points with a shifted 4×4 mesh. rev-vdW-DF2, vdW-DF2 and RPBE each relaxed the lowest structure and its references again, with no search of its own (so a looser form may be lower in it) and with the slab scaled to its own lattice, at 510 eV (570 for vdW-DF2). The free adsorbate is in a box, at Γ with 0.01 eV of smearing. The DFT code's cutoffs are the middle of a smooth edge, and its single points have its search for lower electronic states. The slab's runs have no spin, and that with the adsorbate was tested for a magnetic state.", "slab": "The slab was cut from the bulk crystal, with 4 atomic layers. The lowest 2 are held at the bulk's places. Its cell has 52 Ta and 52 C, and one adsorbate on one side, which is 0.78 per nm².", "search": "The learned potential PET-MAD with D3 and another learned potential proposed poses from 128 starts and 8 further moves. DFT took a few steps in 4 trials, and went on to relax 1. The search didn't look for reactions with the surface or for sites beneath it, which may lie lower. Starts were put in contact, so a barrier may lie between the gas and a structure here.", "known_errors": "Against 5 measured energies of small molecules on RuO₂, IrO₂ and TiN, r²SCAN+rVV10 failed our check. It missed them by 0.47 eV on average (41% of their mean), mostly binding too strongly. The other methods' errors in the energies were 31% in rev-vdW-DF2, 17% in vdW-DF2 and 36% in RPBE. Against the RPA on its own structures, on Cu, Ru, Mo and TiN, r²SCAN+rVV10 bound molecules more strongly by 0.42 eV on average (44%, in 38 cases), and atoms and radicals by 0.45 eV (12%, in 17). rev-vdW-DF2 did so by 21% and 13%. In 70 random cases, two searches that were at least as thorough as this one differed by over 0.05 eV in five (by up to 1.2 eV, or about 50%), and in a sixth only one of them found a minimum with the molecule whole. So a lower structure is missed in a few per cent or more. In 25 cases, 1.3 to 2 times the area moved the energy by 0.02 eV on average (1%), and 0.19 at most. On ten metallic faces two more held layers moved CO's and O's energies by 0.06 eV on average (2%), and by 0.13 at most.", "adsorption_energy_eV": {"r²SCAN+rVV10": -6.22, "rev-vdW-DF2": -6.27, "vdW-DF2": -6.4, "RPBE": -5.9}, "agreement": "The 4 functionals agree on the sign. They span 0.50 eV, or 8% of r²SCAN+rVV10's value.", "the_same_from_half_of_O2_eV": {"r²SCAN+rVV10": -3.39, "rev-vdW-DF2": -3.19, "vdW-DF2": -3.71, "RPBE": -3.0}, "in_r²SCAN+rVV10": {"geometry": {"about": "A bond here is a distance within 0.4 Å of the sum of two covalent radii, or 0.3 Å with H.", "binding": "It is bonded to 1 Ta of the surface. Within the slab 1 Ta–C bond opened.", "bonds_to_the_surface": {"adsorbate O to surface Ta (which had 5 C among its neighbours)": {"ang": [1.73], "bond_index_ICOBI": [1.95]}}, "height_of_its_lowest_O_over_the_outermost_C_and_Ta_ang": 2.25, "largest_move_in_the_slab_but_for_H_ang": {"Ta": 0.63}, "shortest_distance_to_its_periodic_images_ang": 11.35}, "parts_of_the_energy_eV": {"straining_the_slab": 1.98, "joining_the_two_in_those_shapes": -8.2}, "rVV10's_term_within_the_whole_eV": -0.01, "bader_charges_e": {"net_on_the_adsorbate's_atoms": -0.99, "at_its_closest_bonds_before_and_after": {"surface Ta (which had 5 C among its neighbours)": [1.98, 2.34]}}, "work_function_clean_and_covered_eV": [3.62, 4.24], "d_band_centre_of_the_clean_site_from_the_fermi_level_eV": {"Ta": 0.38}, "moments_muB": {"free_adsorbate": 2.0, "clean_slab": 0.0, "slab_with_the_adsorbate": 0.0, "of_which_on_the_adsorbate_by_hirshfeld": 0.0}, "vibrations": {"about": "Harmonic and unscaled. The slab is fixed. Modes against the surface are rough, and those under 100 cm⁻¹ aren't listed.", "adsorbed_per_cm": [908, 193, 193], "change_of_zero_point_energy_on_adsorption_eV": 0.08}, "structure": {"about": "In Å, from the slab's nearest atom, with z along the outward normal.", "cell_ang": [[11.354, 0.0, 0.0], [0.0, 11.354, 0.0], [0.0, 0.0, 24.0]], "adsorbate": ["O 0.00 0.00 1.73"], "nearest_atoms_of_the_slab": ["Ta 0.00 0.00 0.00", "C 2.20 0.44 -0.47", "C -0.44 2.20 -0.47", "C 0.44 -2.20 -0.47", "C -2.20 -0.44 -0.47", "Ta 2.62 -1.75 -0.62", "Ta 1.75 2.61 -0.62", "Ta -2.62 1.75 -0.62", "Ta -1.75 -2.62 -0.62", "C 0.00 0.00 -2.70"]}}, "as_the_other_functionals_relaxed_it": {"rev-vdW-DF2": {"lattice_longer_by_percent": 0.2, "bond_from_its_O_to_Ta_ang": 1.74}, "vdW-DF2": {"lattice_longer_by_percent": 2.3, "bond_from_its_O_to_Ta_ang": 1.76}, "RPBE": {"lattice_longer_by_percent": 0.9, "bond_from_its_O_to_Ta_ang": 1.75}}, "orbital_levels_from_the_vacuum_eV": {"about": "An empty level within 1.2 eV of the vacuum is left out.", "r²SCAN+rVV10": {"free_adsorbate": {"highest_filled": -7.89, "lowest_empty": -5.43}}}, "runs_below": "They are those on the slab with its adsorbate, and any that ran out of memory. The references' had like inputs, and are left out with their warnings. The first steps were stopped after six on purpose, which the DFT code can call a failure.", "run_times": ["run in the DFT code that needed more memory, 6 runs: 248 to 687 s each on 8 vCPUs (AMD EPYC).", "relaxations with a learned potential, and not DFT (105 atoms): 10 s on one shared H100.", "search for poses with the learned potential PET-MAD-S 1.6.0 and D3 (105 atoms): 356 s on 16 vCPUs (Intel Xeon).", "r²SCAN+rVV10 first steps from several poses in the DFT code (105 atoms): 1,543 s on 16 vCPUs (Intel Xeon).", "r²SCAN+rVV10 forces at displaced structures, for vibrations, in the DFT code (105 atoms): 850 s on 16 vCPUs (AMD EPYC).", "r²SCAN+rVV10 single point (105 atoms): 984 s on 32 vCPUs (AMD EPYC).", "run in the DFT code that needed more memory: 706 s on 16 vCPUs (AMD EPYC).", "rev-vdW-DF2 relaxation (105 atoms): 492 s on 8 vCPUs (AMD EPYC).", "rev-vdW-DF2 single point (105 atoms): 266 s on 16 vCPUs (AMD EPYC).", "vdW-DF2 relaxation (105 atoms): 407 s on 16 vCPUs (AMD EPYC).", "vdW-DF2 single point (105 atoms): 297 s on 16 vCPUs (AMD EPYC).", "RPBE relaxation (105 atoms): 522 s on 8 vCPUs (AMD EPYC).", "RPBE single point (105 atoms): 258 s on 16 vCPUs (AMD EPYC)."]}